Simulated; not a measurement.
{"formula": "Ba3GaSb3", "space_group": "Cmce", "property": "effective masses", "method": {"name": "r²SCAN+rVV10 without spin–orbit coupling or phonons, as the bare bands' conductivity masses, averaged over each edge's carriers at 300 K", "program": "The DFT code and BoltzTraP2 26.3.1", "known_error": "In our tests against HSE06 with spin–orbit coupling, r²SCAN's mean masses were 8% off for the electrons of 12 semiconductors and 13% off for the holes of nine, which were mostly too light."}, "notes": ["A carrier's mass is the harmonic mean over directions.", "The distance to the next band is the least at one k-point, among the states within 0.1 eV of the edge.", "Spin–orbit coupling on its heavy atoms can change the masses markedly.", "The remaining notes are on the crystal's structure and ground state.", "The ground state's band edges weren't searched for again with spin–orbit coupling, so its gap with that may be too wide. The ground state's two gaps alone don't show whether spin–orbit coupling has inverted the bands.", "With spin–orbit coupling a gap in r²SCAN+rVV10 is usually too narrow, unless the bands are inverted, so it needn't be nearer the real one than the gap without."], "caution": "The crystal's structure or ground state is in some doubt; see the notes after the results.", "values": {"electron_mass_mₑ": 0.52, "electron_masses_by_direction_mₑ": {"along c": 0.42, "along a": 0.53, "along b": 0.67}, "electron_density_of_states_mass_mₑ": 0.5, "effective_density_of_conduction_states_at_300_K_per_cm3": 8.7e+18, "conduction_bottom_at": "Γ", "distance_to_the_next_conduction_band_eV": 0.25, "hole_mass_mₑ": 0.53, "hole_masses_by_direction_mₑ": {"along c": 0.29, "along b": 0.69, "along a": 1.3}, "hole_density_of_states_mass_mₑ": 0.62, "effective_density_of_valence_states_at_300_K_per_cm3": 1.2e+19, "valence_top_at": "Γ", "distance_to_the_next_valence_band_eV": 0.01}, "structure": {"cell": {"a": 21.174, "b": 7.173, "c": 14.106}, "sites": [["Ba", "8f", 0, 0.192, 0.1448], ["Ba", "16g", 0.1734, 0.1996, 0.8719], ["Ga", "8d", 0.4135, 0, 0], ["Sb", "8f", 0, 0.2018, 0.3975], ["Sb", "16g", 0.1597, 0.2033, 0.6205]], "relaxed_in": "r²SCAN+rVV10", "starting_structure": "a calculated one from the Alexandria database"}, "ground_state": {"method": "r²SCAN+rVV10", "program": "dft", "energy_above_hull_meV_per_atom": 0, "magnetic_order": "none"}, "notes_on_the_results": {"notes": ["The remaining notes are on the crystal's structure and ground state.", "In r²SCAN+rVV10, a gap as narrow as this crystal's is often half the real one, or less."]}, "run_times": {"this_property": ["r²SCAN+rVV10 single point with band energies, 6 runs (28 atoms, 24 k-points): from 14 s (bands at 17 k-points) to 3.0 min (bands at 320 k-points) on 16 vCPUs, summing to 12 min.", "BoltzTraP2, band interpolation and Boltzmann transport (28 atoms, 10 bands, 373 irreducible k-points): 5 s on 4 vCPUs (Intel Xeon).", "Together these used 3.1 vCPU-hours."]}}